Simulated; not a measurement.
{"formula": "BaZn2P2", "space_group": "I4/mmm", "property": "elastic stiffness", "method": {"name": "r²SCAN, from the stresses under strains of about 1% with the atoms relaxed, at 0 K", "program": "dft", "known_error": "In our tests of r²SCAN on semiconductors and insulators without moments, the bulk modulus was typically 6% from the measured one (167 crystals), and the shear modulus 4%, mostly too high (57)."}, "notes": ["The constants are the independent ones, in Voigt's notation, with x along a and y in the plane of a and b.", "The first three moduli are a polycrystal's, as Hill's means of Reuss's and Voigt's bounds, and they give the sound speeds and the Debye temperature. The hydrostatic bulk modulus is a single crystal's, in the limit of zero pressure. The minimum conductivity is Cahill's estimate of what vibrations alone would carry in the same solid fully disordered, at high temperature, and isn't the crystal's.", "An elastically stable crystal can still have unstable vibrations.", "The remaining notes are on the crystal's structure and ground state.", "A real form can lie above another if it is made at high pressure or temperature. DFT can also misrank two forms, as r²SCAN puts rutile above anatase, and hcp Co above bcc."], "caution": "The crystal's structure or ground state is in some doubt; see the notes after the results.", "values": {"bulk_modulus_GPa": 60.8, "shear_modulus_GPa": 33.2, "young_modulus_GPa": 84.3, "poisson_ratio": 0.27, "elastically_stable": true, "elastic_constants_GPa": {"C11": 142, "C12": 17.9, "C13": 30.3, "C33": 108, "C44": 23.1, "C66": 27.5}, "density_g_per_cm3": 5.15, "hydrostatic_bulk_modulus_GPa": 60.6, "bulk_modulus_bounds_GPa": [60.6, 61.0], "shear_modulus_bounds_GPa": [30.8, 35.6], "universal_anisotropy_index": 0.8, "bulk_over_shear_modulus": 1.83, "young_moduli_along_x_y_z_GPa": [133, 133, 96.2], "linear_compressibilities_along_x_y_z_per_TPa": [5.02, 5.02, 6.46], "longitudinal_sound_speed_km_per_s": 4.52, "transverse_sound_speed_km_per_s": 2.54, "mean_sound_speed_km_per_s": 2.82, "debye_temperature_K": 304, "minimum_lattice_thermal_conductivity_W_per_m_K": 0.7}, "structure": {"cell": {"a": 4.002, "c": 13.279}, "sites": [["Ba", "2a", 0, 0, 0], ["Zn", "4d", 0, 0.5, 0.25], ["P", "4e", 0, 0, 0.3586]], "relaxed_in": "r²SCAN", "starting_structure": "a measured one from the Crystallography Open Database"}, "ground_state": {"method": "r²SCAN", "program": "dft", "energy_above_hull_meV_per_atom": 25, "magnetic_order": "none"}, "notes_on_the_results": {"notes": ["The remaining notes are on the crystal's structure and ground state.", "The crystal lies 25 meV per atom above another structure of this formula, one built by analogy with a form of BaZn₂As₂, in space group Pnma.", "In r²SCAN, a gap as narrow as this crystal's is often half the real one, or less."]}, "run_times": {"this_property": ["r²SCAN relaxation in a fixed cell for the elastic constants, 4 runs (5 atoms, 17×17×17 k-mesh): from 38 s (3 steps) to 2.0 min (4 steps) on 16 vCPUs (AMD EPYC), summing to 4.9 min."]}}